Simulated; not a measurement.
{"formula": "SrYMg2Au4", "space_group": "R-3m", "property": "Mössbauer parameters", "of": {"nucleus": "197Au"}, "method": {"name": "r²SCAN", "program": "dft", "known_error": "Those of linear gold(I) were 11 to 38% too small, and those of square-planar gold(III) up to 1.9 mm/s off, most of all where the measured one is near zero."}, "notes": ["Spin–orbit coupling is left out, which can move the gradients at and beside Au. In our tests it moved some heavy elements' by next to nothing, and Bi's in Bi₂Se₃ by over half.", "The line was fitted to shifts from −1.47 to +2.45 mm/s, so one outside that range may be further off."], "values": {"sites": {"Au1": {"isomer_shift_mm_per_s": null, "quadrupole_splitting_mm_per_s": 1.4, "Vzz_1e21_V_per_m2": 13.2, "asymmetry": 0, "Vzz_axis": "along c"}, "Au2": {"isomer_shift_mm_per_s": null, "quadrupole_splitting_mm_per_s": 2.22, "Vzz_1e21_V_per_m2": 21.0, "asymmetry": 0, "Vzz_axis": "along c (towards a neighbouring Y)"}}}, "structure": {"cell": {"a": 4.674, "c": 28.902}, "sites": [["Sr", "3a", 0, 0, 0], ["Y", "3b", 0, 0, 0.5], ["Mg", "6c", 0, 0, 0.2432], ["Au", "6c", 0, 0, 0.1147], ["Au", "6c", 0, 0, 0.3989]], "relaxed_in": "r²SCAN", "starting_structure": "a calculated one from the Alexandria database"}, "ground_state": {"method": "r²SCAN", "program": "dft", "energy_above_hull_meV_per_atom": 42, "magnetic_order": "none"}, "notes_on_the_results": {"notes": ["The parameters are for atoms at rest. Velocities are for the γ ray of 77.3 keV. The splitting has the sign of eQVzz, for the ground level's tabulated quadrupole moment Q of +547 mb (Stone, IAEA, INDC(NDS)-0833, 2021). A site's number counts its element's sites in the structure's order.", "At Au1 the isomer shift comes out as +5.45 mm/s.", "At Au2 the isomer shift comes out as +5.78 mm/s.", "By Löwdin's projections in the DFT code, Au1's d orbitals hold 9.73 electrons, and dxy + dx²−y² − (dxz + dyz)/2 − dz² is −0.01, with z along the axis of Vzz; Au2's d orbitals hold 9.74 electrons, and dxy + dx²−y² − (dxz + dyz)/2 − dz² is +0.02, with z along the axis of Vzz. These counts move charge from anions to cations, so they compare only between sites with like neighbours, and to about 0.03 electron. A positive imbalance makes Vzz more positive, but uneven p orbitals, which aren't counted, often outweigh it.", "The isomer shift is against a source in Pt, from the density at the nucleus by a straight line that is fitted to the measured shifts of 12 sites. It misses those by nearly a fifth of their range, so the shift isn't given as a value."]}, "run_times": {"this_property": ["r²SCAN single point with electric field gradients (8 atoms, 2,700 k-points): 2.3 min on 4 vCPUs (Intel Xeon).", "r²SCAN single point with electric field gradients on a coarser k-mesh as a check (8 atoms, 1,323 k-points): 37 s on 4 vCPUs (Intel Xeon).", "r²SCAN single point (8 atoms, 578 k-points): 50 s on 4 vCPUs (Intel Xeon).", "Together these used 15 vCPU-minutes."]}}